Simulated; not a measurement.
{"formula": "YCo2Ga3", "space_group": "Cmcm", "property": "relaxed structure and formation energy", "method": {"name": "r²SCAN", "program": "dft", "known_error": "On magnetic metals in our tests, it missed measured formation enthalpies by 0.08 eV per atom and volumes by 2% on average. Its competing phases and elements may have used any of our builds. Put on one zero, their energies agreed within 0.13 meV per atom in nine of ten, but about one magnetic run in fifty ended in another state."}, "notes": ["A learned potential took the relaxation's first steps, and DFT finished it. No distortion of lower symmetry was looked for, except any that an order of spins or orbitals brings, so the crystal may be unstable against one.", "The hull is built from a list of measured and predicted phases of these elements, in the same method. Most of those were relaxed by a learned potential and then loosely by DFT, which in a few left the potential's cell as it was.", "In our tests the cohesive energies of 22 transition metals missed by 0.4 eV per atom on average, and a compound carries its elements' errors in proportion.", "The states at the Fermi level are averaged over about 0.1 eV.", "A label such as Ga1 counts that element's sites, in the structure's order.", "The formation energy is relative to hcp Y (ferromagnetic in r²SCAN, unlike the real metal; the moments lower that metal by about 40 meV per Y atom), ferromagnetic fcc Co (lower in r²SCAN than its usual form) and α-Ga.", "Our list of phases has no other structure of this formula, so none was compared.", "r²SCAN puts the magnetic metals Cr, Fe and Co too low in energy beside many of their compounds, so one that has been made can seem unstable, most of all where that element is among its competing phases. In our tests, the formation energies of CoSb, Co₂P, Zr₂Co, HfCo₂, FeGe, FeSi and Cr₃Si lay about 0.1 to 0.2 eV per atom above measured ones, but those of Pt's alloys with Cr or Fe (CrPt₃, FePt, FePt₃ and Fe₃Pt) lay about as far below.", "r²SCAN can give a metal moments that are too large, or that the real one lacks, and can choose the wrong order."], "structure": {"cell": {"a": 9.203, "b": 7.694, "c": 5.293}, "sites": [["Y", "4c", 0, 0.1483, 0.25], ["Co", "8e", 0.2831, 0, 0], ["Ga", "4c", 0, 0.5323, 0.25], ["Ga", "8g", 0.1804, 0.7802, 0.25]], "relaxed_in": "r²SCAN", "before_relaxation": {"source": "a calculated one from the Open Quantum Materials Database", "space_group": "Cmcm", "cell": {"a": 9.21, "b": 7.752, "c": 5.332}, "sites": [["Y", "4c", 0, 0.1425, 0.25], ["Co", "8e", 0.2815, 0, 0], ["Ga", "4c", 0, 0.5253, 0.25], ["Ga", "8g", 0.1789, 0.7788, 0.25]]}}, "values": {"formation_energy_eV_per_atom": -0.405, "energy_above_hull_meV_per_atom": 53, "cohesive_energy_eV_per_atom": 4.09, "band_gap_eV": 0.0, "states_at_fermi_level_per_eV_per_atom": 0.52, "unenhanced_sommerfeld_coefficient_mJ_per_K2_per_mol_of_atoms": 1.23, "density_g_per_cm3": 7.37, "volume_Å3_per_atom": 15.62, "magnetic_order": "antiferromagnetic", "kind_of_order_is_decided_in_this_method": true, "net_moment_μB_per_formula_unit": 0.0, "dimensions_of_bonding": 3, "is_polar": false, "nearest_neighbours_Å": {"Co–Ga": 2.35, "Y–Ga": 2.96}, "neighbours": {"Y": "9 Ga at 2.96 to 3.28 Å, 4 Co at 3.14 Å and 2 Y at 3.49 Å", "Co": "6 Ga (2 at 2.35, 2 at 2.41 and 2 at 2.55 Å), 2 Co at 2.65 Å and 2 Y at 3.14 Å", "Ga1": "4 Co at 2.41 Å, 4 Ga (2 at 2.53 and 2 at 2.69 Å) and 1 Y at 2.96 Å", "Ga2": "4 Co (2 at 2.35 and 2 at 2.55 Å), 3 Ga (1 at 2.53 and 2 at 2.98 Å) and 4 Y (1 at 3.11, 2 at 3.17 and 1 at 3.28 Å)"}, "lowest_mixture_of_other_formulas": [{"formula": "YCo6Ga6", "space_group": "Immm", "share_of_atoms": 0.542, "formation_energy_eV_per_atom": -0.31, "structure_is_from": "the Materials Project"}, {"formula": "YGa2", "space_group": "P6/mmm", "share_of_atoms": 0.375, "formation_energy_eV_per_atom": -0.773, "structure_is_from": "the Materials Project"}, {"formula": "Co", "share_of_atoms": 0.083}], "energy_above_that_mixture_meV_per_atom": 53}, "notes_on_the_results": {"notes": ["The relaxed crystal is itself among the listed phases, one from OQMD."]}, "run_times": {"relaxation_and_ground_state": ["The learned potential PET-OMat, first guess at the structure, which DFT may not use (12 atoms): 28 s on 4 vCPUs (AMD EPYC).", "r²SCAN single point, 22 runs: from 10 s (12 atoms, 288 k-points, light settings) to 5.0 min (24 atoms, 144 k-points, spin-polarised, light settings) on 4 vCPUs, summing to 31 min.", "r²SCAN single point, 2 runs (24 atoms, spin-polarised, light settings): 3 s (120 k-points) and 4 s (5×5×5 k-mesh) on one H100 GPU.", "r²SCAN relaxation, 5 runs: from 15 s (12 atoms, 192 k-points, 5 steps) to 85 s (12 atoms, 200 k-points, spin-polarised, 3 steps) on 4 vCPUs, summing to 4.5 min.", "r²SCAN relaxation (24 atoms, 96 k-points, spin-polarised, 3 steps): 25 s on 16 vCPUs (AMD EPYC).", "r²SCAN relaxation (12 atoms, 200 k-points, spin-polarised, 3 steps): 4 s on one H100 GPU.", "r²SCAN single point (12 atoms, 240 k-points, spin-polarised, light settings): 2.0 min on 16 vCPUs (AMD EPYC).", "r²SCAN single point with band energies (12 atoms, 490 k-points, bands at 222 k-points, spin-polarised): 65 s on 16 vCPUs (AMD EPYC).", "Together these used 3.3 vCPU-hours and 12 s of an H100."]}}